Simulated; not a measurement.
{"formula": "SrTe3", "space_group": "P4/mmm", "property": "plasma frequency and Fermi velocity", "method": {"name": "r²SCAN+rVV10", "program": "The DFT code and BoltzTraP2 26.3.1", "known_error": "In our tests on 28 metals, its plasma frequencies missed the measured ones by 13% in the median and were mostly too high, most of all in the magnets Fe and FeSn, at 1.7 and 2.6 times the measured."}, "notes": ["BoltzTraP2 interpolated the bands from 904 irreducible k-points. The sums over the Fermi surface are at 300 K, without spin–orbit coupling. The plasma frequency is Drude's, unscreened. All electrons are taken to have one mean free path λ, which isn't calculated. Correlations that make electrons heavier are left out."], "caution": "The crystal's structure or ground state is in some doubt; see the notes after the results.", "values": {"plasma_frequency_eV": 7.3, "rms_fermi_velocity_1e5_m_per_s": 15.2, "resistivity_times_mean_free_path_1e-16_ohm_m2": 14.1, "lowest_plasma_frequency_eV": 7.15, "highest_plasma_frequency_eV": 7.38, "resistivity_times_mean_free_path_along_best_axis_1e-16_ohm_m2": 14.0, "resistivity_times_mean_free_path_along_worst_axis_1e-16_ohm_m2": 14.1}, "structure": {"cell": {"a": 4.595, "c": 6.572}, "sites": [["Sr", "1a", 0, 0, 0], ["Te", "1b", 0, 0, 0.5], ["Te", "1c", 0.5, 0.5, 0], ["Te", "1d", 0.5, 0.5, 0.5]], "relaxed_in": "r²SCAN+rVV10", "starting_structure": "a calculated one from the Alexandria database"}, "ground_state": {"method": "r²SCAN+rVV10", "program": "dft", "energy_above_hull_meV_per_atom": 98, "magnetic_order": "none"}, "notes_on_the_results": {"notes": ["The plasma frequency is 7.38 eV in the ab plane and 7.15 along c, with a root mean square of 7.30. On their own k-mesh, these sums have 0.31 states per eV and atom at the Fermi level.", "The resistivity times λ is 14.0 × 10⁻¹⁶ Ω m² in the ab plane and 14.1 along c, with a harmonic mean of 14.1.", "The remaining notes are on the crystal's structure and ground state.", "Another structure of this formula, one built by analogy with a form of BaTe₃, in space group P4/mbm, lies 14 meV per atom below the crystal."]}, "run_times": {"this_property": ["r²SCAN+rVV10 single point with band energies, 2 runs (4 atoms, 288 k-points): 9 s (bands at 60 k-points) and 10 s (bands at 144 k-points) on 4 vCPUs (AMD EPYC).", "r²SCAN+rVV10 single point with band energies, 5 runs (4 atoms, 288 k-points): from 7 s to 8 s (both of those: bands at 320 k-points) on 16 vCPUs (AMD EPYC), summing to 38 s.", "BoltzTraP2, band interpolation and Boltzmann transport, 4 runs (4 atoms, 3 bands): from 10 s (144 irreducible k-points) to 17 s (904 irreducible k-points) on 4 vCPUs (AMD EPYC), summing to 49 s.", "Together these used 15 vCPU-minutes."]}}